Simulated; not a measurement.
{"formula": "TiN", "space_group": "Fm-3m", "property": "sound speeds, the Debye temperature, and rough estimates of the thermal conductivity", "method": {"name": "Christoffel's equation for sound, starting from the crystal as relaxed in r²SCAN", "program": "VASP 6.6.1", "run_in": "r²SCAN", "by_quantity": ["Debye temperature, longitudinal speed of sound, transverse speed of sound: r²SCAN, from the elastic constants"], "in_general": "The elastic constants, from strained cells in the ground state's own method, give the speeds and the Debye temperature. Cahill's model gives the conductivity of a glass, and Slack's formula a rough one for the crystal, with no scattering calculated and the anharmonicity guessed from Poisson's ratio. In our test on 51 measured crystals, with r²SCAN's elastic constants, Slack's was typically off by a factor of 2.6, either way. The ground state's own program gives the stresses. Our own scripts fit the elastic constants to them, and apply the published formulas."}, "structure": {"cell": {"a": 4.232}, "sites": [["Ti", "4a", 0, 0, 0], ["N", "4b", 0.5, 0.5, 0.5]], "relaxed_in": "r²SCAN", "starting_structure": "a measured one from the Crystallography Open Database"}, "values": {"longitudinal_sound_speed_of_a_polycrystal_in_km/s": 10.23, "shear_sound_speed_of_a_polycrystal_in_km/s": 6.11, "Debye_mean_of_the_sound_speeds_in_km/s": 6.75, "highest_sound_speed_in_any_direction_in_km/s": 10.7, "lowest_sound_speed_in_any_direction_in_km/s": 5.75, "acoustic_impedance_of_a_polycrystal_in_MRayl": 55.5, "Debye_temperature_from_the_elastic_constants_in_K": 949, "least_lattice_thermal_conductivity_at_300_K_by_Cahill's_model_in_W/(m_K)": 1.71, "lattice_thermal_conductivity_at_300_K_by_Slack's_formula_in_W/(m_K)": null}, "notes_on_the_results": {"notes": ["Sound, from the elastic constants by VASP's r²SCAN: in a polycrystal 10.23 km/s lengthwise and 6.11 in shear, from a bulk modulus of 298 GPa, a shear modulus of 202 GPa and a density of 5.42 g/cm³. Its acoustic impedance is 55.5 MRayl.", "The three waves' speeds in km/s are 10.70, 5.75 and 5.75 along a. Over all directions they range from 5.75 to 10.70.", "Debye temperature: 949 K, from a mean speed of 6.75 km/s, which is over the single crystal's directions and weights the slowest waves most.", "Cahill's model gives 1.71 W/(m K) at 300 K for the conductivity that its lattice would have as a glass, which is roughly the least that it could have.", "In r²SCAN it is a metal, whose electrons carry and scatter heat, so Slack's estimate is left out."]}, "run_times": {"this_calculation": ["The learned potential PET-OMat, finite-difference Hessian to precondition DFT's relaxation, 2 runs (2 atoms): 1 s each on 4 vCPUs (AMD EPYC).", "VASP, r²SCAN relaxation in a fixed cell for the elastic constants, 2 runs (2 atoms, 27×27×27 k-mesh, 1 step): 2.8 to 3.3 min each on 16 vCPUs.", "Together these used 97 vCPU-minutes."]}}